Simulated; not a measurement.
{"formula": "RaYbF5", "space_group": "C2/c", "property": "refractive index and optical absorption", "method": {"name": "r²SCAN by independent particles, moved to HSE06's gap, without excitons, local fields, phonons or spin–orbit coupling", "program": "dft", "known_error": "We have no test on compounds of ytterbium, and in our tests on 54 other crystals with direct gaps over 1.2 eV, it missed the refractive index measured below the gap by 3% on average."}, "notes": ["Spin–orbit coupling, which is left out, splits a partly filled f shell, and may change the gap and this spectrum markedly.", "The onsets share the error of HSE06's gap. We have no test on such magnets, and in our tests on 44 magnetic insulators of 3d metals HSE06 missed the measured gap by 0.7 eV on average.", "Coordinates of k are in the reciprocal axes of the conventional cell.", "The remaining notes are on the crystal's structure and ground state.", "Nearly all the compounds of Ra from which the hull is built are copies of like elements' compounds, so a missing competing phase is likelier than usual.", "r²SCAN binds trivalent Yb too weakly, by about 0.6 eV for each Yb atom beyond its usual error, and divalent YbCl₂ by 0.4, in our tests against measurement. It also puts Yb's filled 4f levels too high, which narrows the gap of a compound of divalent Yb or closes it.", "Beside the open 4f shell of trivalent Ce, Eu or Yb, the gap in r²SCAN usually opens at the 4f levels, and was 4 to 8 times too narrow in our tests on five oxides.", "With spin–orbit coupling a gap in r²SCAN is usually too narrow, so it needn't be nearer the real one than the gap without.", "r²SCAN can choose the wrong magnetic order, or give one to a crystal that really has none."], "caution": "Some of these results are doubtful; see the notes after them.", "values": {"refractive_index_at_long_wavelengths": 1.49, "electronic_permittivity": 2.22, "refractive_index_at_589_nm": 1.49, "refractive_index_at_589_nm_by_polarisation": {"at 29° from a": 1.49, "at 31° from c": 1.5, "along b": 1.5}, "birefringence_at_long_wavelengths": 0.011, "birefringence_at_589_nm": 0.011, "abbe_number": 150, "onset_of_direct_absorption_at_1_per_μm_eV": 6.49, "onset_above_band_gap_eV": 0.03, "onset_of_direct_absorption_at_10_per_μm_eV": 8.07, "direct_absorption_at_589_nm_per_μm": 0, "efficiency_of_an_ideal_solar_cell_0.5_μm_thick_by_direct_absorption_percent": 0.0}, "structure": {"cell": {"a": 4.476, "b": 16.304, "c": 5.915, "beta": 92.33}, "sites": [["Ra", "4e", 0, 0.1701, 0.25], ["Yb", "4e", 0, 0.4284, 0.25], ["F", "4e", 0, 0.8876, 0.25], ["F", "8f", 0.0141, 0.3205, 0.0196], ["F", "8f", 0.2206, 0.4677, 0.5883]], "relaxed_in": "r²SCAN", "starting_structure": "a guess, made by putting other elements into another crystal's structure, with its cell estimated from like compounds, by learned potentials and a fit to DFT's volumes"}, "ground_state": {"method": "r²SCAN", "program": "dft", "energy_above_hull_meV_per_atom": 10, "magnetic_order": "ferromagnetic", "kind_of_order_is_decided_in_this_method": false}, "notes_on_the_results": {"notes": ["The shift to HSE06's gap, of 5.25 eV, is probably set by d or f levels. It would then be false for the other transitions, and this spectrum far from the real one.", "Every transition is moved up by 5.25 eV, which makes the least direct gap 6.47 eV, as in HSE06. That is also its band gap, to within 0.02 eV.", "The transition across r²SCAN's least direct gap, at the zone-boundary point k = (0.5, 0.5, 0), is forbidden or nearly so: its Kane energy 2|p|²/m is under 0.01 eV. No transition at that point up to 3.0 eV higher has a mean Kane energy of 1 eV.", "Some polarisation reaches 1 per μm at 6.47 eV, but from 6.61 to 7.36 eV none does, and only at 7.45 eV do they all. The first polarisation lies at 15° from a and the last at 40° from a, 56° apart. In between, the strongest absorption falls back to 0.00 per μm, at 6.81 eV.", "Up to 13 eV, the mean ε₂, smoothed by 0.1 eV, has a peak of 0.29 at 8.1 eV.", "The shift exceeds the gap that it corrects, so the strength of the absorption near the edge is uncertain. Where that absorption is strong, the index is uncertain too, even at long wavelengths. In a magnet one shift for all transitions is crude, and those within an ion's own shell, which colour many such crystals, are missing. r²SCAN misplaces the f levels of Yb, so the transitions from or to them are unreliable.", "A weaker band lies below the main absorption, and the onset at 1 per μm may be either's.", "The remaining notes are on the crystal's structure and ground state.", "The magnetic order is undecided, since the lowest states are too close to rank with confidence.", "The magnetic order is in doubt, since the runs that ranked the orders may have filled the orbitals differently."]}, "run_times": {"this_property": ["HSE06 single point with band energies (14 atoms, 36 k-points, bands at 5 k-points, spin-polarised): 4.2 min on 32 vCPUs (Intel Xeon).", "r²SCAN single point with independent-particle optics, 2 runs (14 atoms, 200 k-points, spin-polarised): 85 s (1 k-point for the optics, 39 empty bands) and 12 min (66 empty bands, k·p interpolation between the k-points) on 16 vCPUs (Intel Xeon).", "Together these used 5.8 vCPU-hours."]}}